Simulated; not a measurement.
{"formula": "Ca2AlTiO6", "space_group": "C2/m", "property": "band gap", "method": {"name": "HSE06, without phonons or spin–orbit coupling", "program": "dft", "known_error": "In our tests HSE06 and r²SCAN disagreed on which magnets are half-metals, as on Co₂MnSi and Co₂FeSi, and we have no test of one spin's gap against measurement."}, "notes": ["HSE06 exaggerates a metal's splitting of the spins, and can make a half-metal of one that really has no such gap, or no moments.", "The calculation keeps the crystal's symmetry, so it could miss a gap that needs orbitals or charges to order, or atoms to pair.", "The remaining notes are on the crystal's structure and ground state.", "r²SCAN can give a metal moments that are too large, or that the real one lacks, and can choose the wrong order."], "caution": "The crystal's structure or ground state is in some doubt; see the notes after the results.", "structure": {"cell": {"a": 9.235, "b": 5.338, "c": 5.355, "beta": 125.32}, "sites": [["Ca", "4i", 0.2507, 0, 0.7551], ["Al", "2a", 0, 0, 0], ["Ti", "2d", 0, 0.5, 0.5], ["O", "4i", 0.2462, 0, 0.3046], ["O", "8j", 0.0303, 0.2462, 0.7845]], "relaxed_in": "r²SCAN", "starting_structure": "a calculated one from the Alexandria database"}, "values": {"band_gap_eV": 0.0, "gap_of_one_spin_eV": 5.28, "sizes_of_the_largest_moments_within_atomic_spheres_μB": {"O": 0.18}}, "ground_state": {"method": "r²SCAN", "program": "dft", "energy_above_hull_meV_per_atom": 81, "band_gap_eV": 0.0, "magnetic_order": "ferromagnetic"}, "notes_on_the_results": {"notes": ["It is a half-metal in HSE06: the majority spin has a gap of 5.28 eV, with the Fermi level about 0.5 eV above the gap's lower edge.", "In r²SCAN it is a half-metal too.", "The remaining notes are on the crystal's structure and ground state.", "The crystal's carriers and moments are those of holes in its anions' p bands. A functional without exact exchange spreads such holes too far, and so can a hybrid on the same symmetric structure. A real crystal would probably trap them, on single anions or in bonds between two, and not be a magnetic metal."]}, "run_times": {"this_property": ["HSE06 single point with band energies (10 atoms, 5×5×5 k-mesh, bands at 15 k-points, spin-polarised): 22 s on 16 vCPUs (AMD EPYC).", "PBEsol+U single point (10 atoms, 3×3×3 k-mesh, spin-polarised): 8 s on 4 vCPUs (Intel Xeon).", "HSE06 single point (10 atoms, 5×5×5 k-mesh, spin-polarised): 23 s on 16 vCPUs (AMD EPYC).", "Together these used 13 vCPU-minutes."]}}